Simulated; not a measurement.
{"formula": "Co3AuAl4", "space_group": "P4/mmm", "property": "Mössbauer parameters", "of": {"nucleus": "197Au"}, "method": {"name": "r²SCAN", "program": "dft", "known_error": "Those of linear gold(I) were 11 to 38% too small, and those of square-planar gold(III) up to 1.9 mm/s off, most of all where the measured one is near zero. These runs use the DFT code's usual PAW data, as the ground state did."}, "notes": ["The hyperfine field rests on the calculated magnetic order, leaves out its orbital and dipolar parts, which can be as large, and isn't given as a value. It has hardly been tested at this nucleus, and may be several times off.", "Spin–orbit coupling is left out, which can move the gradients at and beside Au. In our tests it moved some heavy elements' by next to nothing, and Bi's in Bi₂Se₃ by over half.", "The gradients are those of the magnetic state, whose order, uneven filling of the orbitals or slight distortion can give a site a gradient or an asymmetry that the structure's symmetry forbids.", "The line was fitted to shifts from −1.47 to +2.45 mm/s, so one outside that range may be further off.", "The remaining notes are on the crystal's structure and ground state.", "r²SCAN puts the magnetic metals Cr, Fe and Co too low in energy beside many of their compounds, so one that has been made can seem unstable, most of all where that element is among its competing phases.", "r²SCAN can give a metal moments that are too large, or that the real one lacks, and can choose the wrong order."], "values": {"sites": {"Au": {"isomer_shift_mm_per_s": null, "quadrupole_splitting_mm_per_s": 0.6, "Vzz_1e21_V_per_m2": 5.63, "asymmetry": 0, "Vzz_axis": "along c", "contact_hyperfine_field_T": null}}}, "structure": {"cell": {"a": 4.115, "c": 5.978}, "sites": [["Co", "1a", 0, 0, 0], ["Co", "1b", 0, 0, 0.5], ["Co", "1c", 0.5, 0.5, 0], ["Au", "1d", 0.5, 0.5, 0.5], ["Al", "4i", 0, 0.5, 0.2278]], "relaxed_in": "r²SCAN", "starting_structure": "a calculated one from the Alexandria database"}, "ground_state": {"method": "r²SCAN", "program": "dft", "energy_above_hull_meV_per_atom": 49, "magnetic_order": "ferromagnetic"}, "notes_on_the_results": {"notes": ["The parameters are for atoms at rest. Velocities are for the γ ray of 77.3 keV. The splitting has the sign of eQVzz, for the ground level's tabulated quadrupole moment Q of +547 mb (Stone, IAEA, INDC(NDS)-0833, 2021).", "At Au the isomer shift comes out as +4.12 mm/s.", "At Au the calculation gives a contact hyperfine field of −0.9 T, counted as positive along the crystal's net spin moment.", "By Löwdin's projections in the DFT code, Au's d orbitals hold 9.52 electrons, and dxy + dx²−y² − (dxz + dyz)/2 − dz² is +0.01, with z along the axis of Vzz. These counts move charge from anions to cations, so they compare only between sites with like neighbours, and to about 0.03 electron. A positive imbalance makes Vzz more positive, but uneven p orbitals, which aren't counted, often outweigh it.", "The isomer shift is against a source in Pt, from the density at the nucleus by a straight line that is fitted to the measured shifts of 12 sites. It misses those by nearly a fifth of their range, so the shift isn't given as a value."]}, "run_times": {"this_property": ["r²SCAN single point with electric field gradients (8 atoms, 3,920 k-points, spin-polarised): 2.1 min on 4 vCPUs (Intel Xeon).", "r²SCAN single point with electric field gradients on a coarser k-mesh as a check (8 atoms, 1,792 k-points, spin-polarised): 2.0 min on 4 vCPUs (Intel Xeon).", "r²SCAN single point (8 atoms, 864 k-points, spin-polarised): 73 s on 4 vCPUs (Intel Xeon).", "Together these used 21 vCPU-minutes."]}}